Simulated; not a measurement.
{"formula": "SrPbTe2", "space_group": "R-3m", "property": "refractive index and optical absorption", "method": {"name": "r²SCAN+rVV10 by independent particles, moved to HSE06's gap, without excitons, local fields, phonons or spin–orbit coupling", "program": "dft", "known_error": "In our tests on 54 crystals with direct gaps over 1.2 eV, it missed the refractive index measured below the gap by 3% on average, while Abbe numbers were about a quarter too high, and absorption near the edge was often only half the measured."}, "notes": ["If p, d or f levels of Pb and Te form a band edge, spin–orbit coupling mixes them, which can brighten a weak or forbidden transition, though not one that parity forbids, and can shrink the spread between polarisations.", "The onsets share the error of HSE06's gap. In our tests on 56 compounds of Tl, Pb or Bi, HSE06 without spin–orbit coupling missed the measured gap by 0.5 eV on average, and was usually too wide.", "Coordinates of k are in the reciprocal axes of the conventional cell.", "The remaining notes are on the crystal's structure and ground state.", "Without spin–orbit coupling, the gap in r²SCAN+rVV10 of a compound of Pb, Bi or Po can be far wider than the real one, as it is in PbTe and Bi₂Te₃.", "With spin–orbit coupling a gap in r²SCAN+rVV10 is usually too narrow, so it needn't be nearer the real one than the gap without."], "caution": "Some of these results are doubtful; see the notes after them.", "values": {"refractive_index_at_long_wavelengths": 3.01, "electronic_permittivity": 9.04, "refractive_index_at_589_nm": 3.52, "refractive_index_at_589_nm_by_polarisation": {"across c": 3.58, "along c": 3.4}, "birefringence_at_long_wavelengths": 0.077, "birefringence_at_589_nm": 0.179, "abbe_number": null, "onset_of_direct_absorption_at_1_per_μm_eV": 2.4, "onset_above_band_gap_eV": 0.26, "onset_of_direct_absorption_at_10_per_μm_eV": 2.7, "direct_absorption_at_589_nm_per_μm": 0, "efficiency_of_an_ideal_solar_cell_0.5_μm_thick_by_direct_absorption_percent": 13.9}, "structure": {"cell": {"a": 4.656, "c": 22.913}, "sites": [["Sr", "3a", 0, 0, 0], ["Pb", "3b", 0, 0, 0.5], ["Te", "6c", 0, 0, 0.2483]], "relaxed_in": "r²SCAN+rVV10", "starting_structure": "a calculated one from the Alexandria database"}, "ground_state": {"method": "r²SCAN+rVV10", "program": "dft", "energy_above_hull_meV_per_atom": 27, "magnetic_order": "none"}, "notes_on_the_results": {"notes": ["Every transition is moved up by 0.20 eV, which makes the least direct gap 2.14 eV, as in HSE06. That is also its band gap.", "The transition across r²SCAN+rVV10's least direct gap, at the zone-boundary point k = (0, 0, 1.5), is weak: its Kane energy 2|p|²/m is 0.66 eV, as a mean over polarisations (0.00 across c and 2.0 along c). The first transition at that point whose mean Kane energy is 1 eV or more lies 0.48 eV higher.", "Some polarisation reaches 1 per μm at 2.34 eV, and at 2.42 eV all of them do, a spread of 0.08 eV. By axis, it is first reached at 2.42 eV across c and 2.34 eV along c.", "Up to 9 eV, the mean ε₂, smoothed by 0.1 eV, has a peak of 24 at 4.0 eV.", "The mean index rises by 0.6639 from 656 to 486 nm, for an Abbe number of 3.8, which doesn't count, since the crystal absorbs at or near those wavelengths.", "Sunlight (AM1.5G) offers 11.7 mA/cm² above the band gap of 2.14 eV, of which a film 500 nm thick on a mirror, with no reflection at its front, absorbs 8.2. With only the radiative loss of a perfect absorber with that gap, a film's efficiency would be 13.9%.", "Spin–orbit coupling, which is left out, narrows the least direct gap by 0.82 eV, and may move the onsets by as much. The absorption at 589 nm could then be much stronger. A solar cell's efficiency could be far from this one.", "The remaining notes are on the crystal's structure and ground state.", "Another structure of this formula, one from OQMD in space group P4/mmm, lies 18 meV per atom below the crystal."]}, "run_times": {"this_property": ["HSE06 single point with band energies (4 atoms, 64 k-points, bands at 2 k-points): 11 s on 16 vCPUs (Intel Xeon).", "r²SCAN+rVV10 single point with independent-particle optics (4 atoms, 108 k-points, 59 bands, k·p interpolation between the k-points): 45 s on 4 vCPUs (Intel Xeon).", "r²SCAN+rVV10 single point with independent-particle optics (4 atoms, 108 k-points, 1 k-point for the optics, 14 empty bands): 22 s on 4 vCPUs (Intel Xeon).", "Together these used 7.4 vCPU-minutes."]}}